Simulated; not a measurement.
{"material": "Al₀.₃₇₅Ga₀.₆₂₅P₀.₆₂₅Sb₀.₃₇₅/MgS₀.₆₂₅Se₀.₃₇₅ on AlAs(110)", "family": "junctions between semiconductors of different families", "design": {"substrate": "AlAs", "face": "110", "first": "Al0.375Ga0.625P0.625Sb0.375", "second": "MgS0.625Se0.375"}, "junction": "Al₀.₃₇₅Ga₀.₆₂₅P₀.₆₂₅Sb₀.₃₇₅/MgS₀.₆₂₅Se₀.₃₇₅ on AlAs(110)", "substrate": "AlAs", "face": "110", "method": "VASP. Each layer is strained to the substrate's lattice and relaxed in r²SCAN+rVV10. Its band edges are HSE06's, plus the shift that spin–orbit coupling gives the valence edge in r²SCAN. A superlattice of the two, relaxed in r²SCAN, lines them up. An alloy's conduction edge is the centre of its lowest unfolded valley. Its valence edge comes from the centre of its cell's three top levels, split again by the standard three-band formula, with its parents' calculated splitting under this strain and the cell's own strength of spin–orbit coupling.", "check_against_measurements": {"summary": "Against 14 measured junctions between families, the barrier for holes missed by 0.38 eV on average and by up to 0.75. Ten have germanium or its tin alloy as one side, six of them from one laboratory, and all ten steps came out too large in size. Only two join a III–V to a II–VI, and both came out about 0.2 eV too small. The other two, with silicon and copper chloride, came out 0.6 eV too small, and silicon-rich layers were left out of these rules after that was seen. Ten were measured on (001), where the offset depends on the interface's make-up, and all were calculated on (110). Barriers for electrons missed by 0.34 on average, their changes were no better than predicting none, and the gaps weren't scored.", "properties": {"barrier for holes": {"bar": "missed, with values 0.38 eV off on average against a bar of 0.34, though its error in a change is 0.17 where predicting no change has 0.49", "least_change_taken_as_resolved": "0.65 eV"}}, "failed": {"barrier for electrons": "an error in a change of 0.34 eV, against a bar of 0.17 and 0.33 for predicting no change"}}, "limits": "The atoms are at rest and the interfaces abrupt. Each layer is taken as coherent and uniform, whether or not it could be grown so. This method's gaps are mostly too small, by up to about 0.3 eV in cubic III–V compounds, 0.5 in cubic II–VI ones and 0.9 in ZnO, so it can close a narrow gap that is really open. Real interfaces between families mix and dope each other, which is left out. Against the centre of the top levels in cells of 256 atoms, in r²SCAN without spin–orbit coupling, an alloy's valence edge was mostly within 0.04 eV, but up to 0.12 too low in alloys of very unlike anions, whose highest, partly localised level lay up to 0.18 above it. The small cell also mixes the valleys, so the conduction edge can lie 0.3 eV above the cell's lowest level, and is then uncertain by about 0.1.", "definition": "A barrier is the step in energy that a carrier meets in passing from the first layer into the second, as the mean of the superlattice's two interfaces. For electrons it is the second layer's conduction edge less the first's, and for holes the first layer's valence edge less the second's.", "barriers_eV": {"HSE06": {"electrons": 0.147, "holes": 2.298}, "HSE06 with spin–orbit coupling": {"electrons": 0.147, "holes": 2.351}}, "alignment_as_calculated": "of type I, with both carriers in the first layer, though its smaller barrier is near enough to zero for the method's error to change the type", "first_layer": {"material": "Al0.375Ga0.625P0.625Sb0.375", "cell": "one special quasirandom structure of 32 atoms", "unstrained_a_by_Vegards_law_A": 5.702, "mean_strain_in_plane_percent": -0.65, "strain_along_growth_axis_percent": 0.3, "mean_tensile_stress_in_plane_GPa": -0.9, "mean_bond_lengths_A": {"Al–P": 2.386, "Al–Sb": 2.607, "Ga–P": 2.386, "Ga–Sb": 2.595}, "band_gap_eV": {"HSE06": 1.554, "HSE06 with spin–orbit coupling": 1.444}, "HSE06_valleys_above_conduction_edge_eV": {"X": [0.13, 0.13, 0.0], "Δ": [0.15, 0.15, 0.01], "L": [0.38, 0.42, 0.33, 0.33], "Γ": [0.52]}, "splitting_of_top_two_valence_bands_from_its_parents_under_this_strain_eV": 0.052, "small_cells_own_highest_level_above_the_valence_edge_eV": 0.078, "structure_before_relaxing": {"cell_A": [[8.012, 0.0, 0.0], [0.0, 11.33, 0.0], [0.0, 0.0, 8.095]], "symbols": ["Al", "Sb", "Ga", "P", "Ga", "Sb", "Al", "Sb", "Al", "Sb", "Ga", "Sb", "Al", "P", "Ga", "P", "Ga", "Sb", "Ga", "P", "Ga", "P", "Al", "P", "Al", "P", "Ga", "P", "Ga", "P", "Ga", "P"], "positions_A": [[0.0, 0.0, 1.012], [0.0, 1.416, 3.036], [2.003, 2.832, 3.036], [2.003, 4.249, 1.012], [0.0, 0.0, 5.06], [0.0, 1.416, 7.083], [2.003, 2.832, 7.083], [2.003, 4.249, 5.06], [0.0, 5.665, 1.012], [0.0, 7.081, 3.036], [2.003, 8.498, 3.036], [2.003, 9.914, 1.012], [0.0, 5.665, 5.06], [0.0, 7.081, 7.083], [2.003, 8.498, 7.083], [2.003, 9.914, 5.06], [4.006, 0.0, 1.012], [4.006, 1.416, 3.036], [6.009, 2.832, 3.036], [6.009, 4.249, 1.012], [4.006, 0.0, 5.06], [4.006, 1.416, 7.083], [6.009, 2.832, 7.083], [6.009, 4.249, 5.06], [4.006, 5.665, 1.012], [4.006, 7.081, 3.036], [6.009, 8.498, 3.036], [6.009, 9.914, 1.012], [4.006, 5.665, 5.06], [4.006, 7.081, 7.083], [6.009, 8.498, 7.083], [6.009, 9.914, 5.06]]}, "structure_after_relaxing": {"cell_A": [[8.012, 0.0, 0.0], [0.0, 11.33, 0.0], [0.0, 0.0, 8.088]], "symbols": ["Al", "Sb", "Ga", "P", "Ga", "Sb", "Al", "Sb", "Al", "Sb", "Ga", "Sb", "Al", "P", "Ga", "P", "Ga", "Sb", "Ga", "P", "Ga", "P", "Al", "P", "Al", "P", "Ga", "P", "Ga", "P", "Ga", "P"], "positions_A": [[-0.204, -0.168, 1.004], [-0.052, 1.416, 3.036], [2.003, 2.963, 2.86], [2.058, 4.339, 0.934], [0.01, -0.231, 5.066], [-0.032, 1.417, 7.069], [2.188, 2.791, 7.217], [2.035, 4.301, 5.083], [-0.002, 5.599, 0.845], [-0.021, 7.079, 3.03], [2.176, 8.468, 3.185], [2.045, 9.852, 0.995], [-0.172, 5.682, 5.223], [-0.047, 7.092, 7.084], [2.014, 8.336, 6.974], [2.058, 9.824, 5.12], [4.164, 0.007, 0.861], [4.049, 1.417, 3.032], [5.999, 3.106, 3.063], [5.969, 4.33, 0.971], [4.015, -0.086, 5.198], [4.078, 1.4, 7.07], [5.859, 2.957, 7.065], [5.94, 4.328, 5.109], [4.025, 5.743, 1.0], [4.064, 7.079, 3.038], [5.872, 8.589, 3.028], [5.925, 9.803, 0.966], [4.131, 5.816, 5.051], [4.039, 7.071, 7.066], [5.981, 8.459, 7.078], [5.969, 9.84, 5.093]]}}, "second_layer": {"material": "MgS0.625Se0.375", "cell": "one special quasirandom structure of 32 atoms", "unstrained_a_by_Vegards_law_A": 5.755, "mean_strain_in_plane_percent": -1.56, "strain_along_growth_axis_percent": 1.44, "mean_tensile_stress_in_plane_GPa": -1.3, "mean_bond_lengths_A": {"Mg–S": 2.445, "Mg–Se": 2.536}, "band_gap_eV": {"HSE06": 3.998, "HSE06 with spin–orbit coupling": 3.942}, "HSE06_valleys_above_conduction_edge_eV": {"Γ": [0.0], "X": [0.38, 0.38, 0.33], "Δ": [0.57, 0.57, 0.54], "L": [1.75, 1.75, 1.6, 1.6]}, "splitting_of_top_two_valence_bands_from_its_parents_under_this_strain_eV": 0.095, "small_cells_own_highest_level_above_the_valence_edge_eV": 0.015, "structure_before_relaxing": {"cell_A": [[8.012, 0.0, 0.0], [0.0, 11.33, 0.0], [0.0, 0.0, 8.216]], "symbols": ["Mg", "S", "Mg", "S", "Mg", "S", "Mg", "S", "Mg", "S", "Mg", "S", "Mg", "S", "Mg", "Se", "Mg", "S", "Mg", "S", "Mg", "S", "Mg", "Se", "Mg", "Se", "Mg", "Se", "Mg", "Se", "Mg", "Se"], "positions_A": [[0.0, 0.0, 1.027], [0.0, 1.416, 3.081], [2.003, 2.832, 3.081], [2.003, 4.249, 1.027], [0.0, 0.0, 5.135], [0.0, 1.416, 7.189], [2.003, 2.832, 7.189], [2.003, 4.249, 5.135], [0.0, 5.665, 1.027], [0.0, 7.081, 3.081], [2.003, 8.498, 3.081], [2.003, 9.914, 1.027], [0.0, 5.665, 5.135], [0.0, 7.081, 7.189], [2.003, 8.498, 7.189], [2.003, 9.914, 5.135], [4.006, 0.0, 1.027], [4.006, 1.416, 3.081], [6.009, 2.832, 3.081], [6.009, 4.249, 1.027], [4.006, 0.0, 5.135], [4.006, 1.416, 7.189], [6.009, 2.832, 7.189], [6.009, 4.249, 5.135], [4.006, 5.665, 1.027], [4.006, 7.081, 3.081], [6.009, 8.498, 3.081], [6.009, 9.914, 1.027], [4.006, 5.665, 5.135], [4.006, 7.081, 7.189], [6.009, 8.498, 7.189], [6.009, 9.914, 5.135]]}, "structure_after_relaxing": {"cell_A": [[8.012, 0.0, 0.0], [0.0, 11.33, 0.0], [0.0, 0.0, 8.256]], "symbols": ["Mg", "S", "Mg", "S", "Mg", "S", "Mg", "S", "Mg", "S", "Mg", "S", "Mg", "S", "Mg", "Se", "Mg", "S", "Mg", "S", "Mg", "S", "Mg", "Se", "Mg", "Se", "Mg", "Se", "Mg", "Se", "Mg", "Se"], "positions_A": [[0.06, 0.091, 1.032], [0.023, 1.44, 3.072], [1.999, 2.863, 3.096], [1.974, 4.186, 1.032], [0.002, 0.168, 5.16], [0.022, 1.44, 7.248], [1.999, 2.863, 7.226], [1.968, 4.186, 5.161], [0.003, 5.64, 1.032], [0.022, 7.022, 3.072], [1.944, 8.53, 3.031], [1.989, 9.942, 1.032], [0.062, 5.719, 5.16], [0.022, 7.022, 7.247], [1.943, 8.53, 7.289], [1.987, 9.934, 5.16], [3.943, 0.077, 1.033], [3.986, 1.443, 3.076], [6.015, 2.798, 3.033], [6.039, 4.192, 1.032], [4.003, 0.141, 5.161], [3.985, 1.443, 7.246], [6.015, 2.798, 7.288], [6.043, 4.187, 5.16], [4.004, 5.523, 1.032], [3.983, 7.022, 3.075], [6.068, 8.463, 3.095], [6.018, 9.941, 1.032], [3.944, 5.588, 5.16], [3.983, 7.022, 7.245], [6.068, 8.463, 7.225], [6.022, 9.941, 5.16]]}}, "superlattice_before_relaxing": {"cell_A": [[8.012, 0.0, 0.0], [0.0, 11.33, 0.0], [0.0, 0.0, 32.689]], "symbols": ["Al", "Sb", "Ga", "P", "Ga", "Sb", "Al", "Sb", "Al", "Sb", "Ga", "Sb", "Al", "P", "Ga", "P", "Ga", "Sb", "Ga", "P", "Ga", "P", "Al", "P", "Al", "P", "Ga", "P", "Ga", "P", "Ga", "P", "Al", "Sb", "Ga", "P", "Ga", "Sb", "Al", "Sb", "Al", "Sb", "Ga", "Sb", "Al", "P", "Ga", "P", "Ga", "Sb", "Ga", "P", "Ga", "P", "Al", "P", "Al", "P", "Ga", "P", "Ga", "P", "Ga", "P", "Mg", "S", "Mg", "S", "Mg", "S", "Mg", "S", "Mg", "S", "Mg", "S", "Mg", "S", "Mg", "Se", "Mg", "S", "Mg", "S", "Mg", "S", "Mg", "Se", "Mg", "Se", "Mg", "Se", "Mg", "Se", "Mg", "Se", "Mg", "S", "Mg", "S", "Mg", "S", "Mg", "S", "Mg", "S", "Mg", "S", "Mg", "S", "Mg", "Se", "Mg", "S", "Mg", "S", "Mg", "S", "Mg", "Se", "Mg", "Se", "Mg", "Se", "Mg", "Se", "Mg", "Se"], "positions_A": [[7.808, 11.162, 1.004], [7.959, 1.416, 3.036], [2.003, 2.963, 2.86], [2.058, 4.339, 0.934], [0.01, 11.099, 5.066], [7.979, 1.417, 7.069], [2.188, 2.791, 7.217], [2.035, 4.301, 5.083], [8.01, 5.599, 0.845], [7.991, 7.079, 3.03], [2.176, 8.468, 3.185], [2.045, 9.852, 0.995], [7.839, 5.682, 5.223], [7.964, 7.092, 7.084], [2.014, 8.336, 6.974], [2.058, 9.824, 5.12], [4.164, 0.007, 0.861], [4.049, 1.417, 3.032], [5.999, 3.106, 3.063], [5.969, 4.33, 0.971], [4.015, 11.244, 5.198], [4.078, 1.4, 7.07], [5.859, 2.957, 7.065], [5.94, 4.328, 5.109], [4.025, 5.743, 1.0], [4.064, 7.079, 3.038], [5.872, 8.589, 3.028], [5.925, 9.803, 0.966], [4.131, 5.816, 5.051], [4.039, 7.071, 7.066], [5.981, 8.459, 7.078], [5.969, 9.84, 5.093], [7.808, 11.162, 9.092], [7.959, 1.416, 11.124], [2.003, 2.963, 10.948], [2.058, 4.339, 9.022], [0.01, 11.099, 13.154], [7.979, 1.417, 15.158], [2.188, 2.791, 15.305], [2.035, 4.301, 13.171], [8.01, 5.599, 8.933], [7.991, 7.079, 11.118], [2.176, 8.468, 11.273], [2.045, 9.852, 9.083], [7.839, 5.682, 13.311], [7.964, 7.092, 15.172], [2.014, 8.336, 15.062], [2.058, 9.824, 13.208], [4.164, 0.007, 8.949], [4.049, 1.417, 11.12], [5.999, 3.106, 11.151], [5.969, 4.33, 9.059], [4.015, 11.244, 13.286], [4.078, 1.4, 15.158], [5.859, 2.957, 15.153], [5.94, 4.328, 13.198], [4.025, 5.743, 9.088], [4.064, 7.079, 11.126], [5.872, 8.589, 11.116], [5.925, 9.803, 9.054], [4.131, 5.816, 13.139], [4.039, 7.071, 15.154], [5.981, 8.459, 15.166], [5.969, 9.84, 13.181], [0.06, 0.091, 17.208], [0.023, 1.44, 19.249], [1.999, 2.863, 19.272], [1.974, 4.186, 17.209], [0.002, 0.168, 21.336], [0.022, 1.44, 23.424], [1.999, 2.863, 23.402], [1.968, 4.186, 21.337], [0.003, 5.64, 17.208], [0.022, 7.022, 19.248], [1.944, 8.53, 19.207], [1.989, 9.942, 17.208], [0.062, 5.719, 21.336], [0.022, 7.022, 23.424], [1.943, 8.53, 23.465], [1.987, 9.934, 21.336], [3.943, 0.077, 17.209], [3.986, 1.443, 19.252], [6.015, 2.798, 19.209], [6.039, 4.192, 17.208], [4.003, 0.141, 21.337], [3.985, 1.443, 23.422], [6.015, 2.798, 23.464], [6.043, 4.187, 21.336], [4.004, 5.523, 17.208], [3.983, 7.022, 19.251], [6.068, 8.463, 19.271], [6.018, 9.941, 17.208], [3.944, 5.588, 21.336], [3.983, 7.022, 23.421], [6.068, 8.463, 23.402], [6.022, 9.941, 21.337], [0.06, 0.091, 25.465], [0.023, 1.44, 27.505], [1.999, 2.863, 27.528], [1.974, 4.186, 25.465], [0.002, 0.168, 29.593], [0.022, 1.44, 31.681], [1.999, 2.863, 31.658], [1.968, 4.186, 29.593], [0.003, 5.64, 25.464], [0.022, 7.022, 27.505], [1.944, 8.53, 27.463], [1.989, 9.942, 25.464], [0.062, 5.719, 29.592], [0.022, 7.022, 31.68], [1.943, 8.53, 31.721], [1.987, 9.934, 29.592], [3.943, 0.077, 25.465], [3.986, 1.443, 27.508], [6.015, 2.798, 27.465], [6.039, 4.192, 25.465], [4.003, 0.141, 29.593], [3.985, 1.443, 31.678], [6.015, 2.798, 31.72], [6.043, 4.187, 29.593], [4.004, 5.523, 25.464], [3.983, 7.022, 27.507], [6.068, 8.463, 27.528], [6.018, 9.941, 25.465], [3.944, 5.588, 29.593], [3.983, 7.022, 31.678], [6.068, 8.463, 31.658], [6.022, 9.941, 29.593]]}, "superlattice_after_relaxing": {"cell_A": [[8.012, 0.0, 0.0], [0.0, 11.33, 0.0], [0.0, 0.0, 32.689]], "symbols": ["Al", "Sb", "Ga", "P", "Ga", "Sb", "Al", "Sb", "Al", "Sb", "Ga", "Sb", "Al", "P", "Ga", "P", "Ga", "Sb", "Ga", "P", "Ga", "P", "Al", "P", "Al", "P", "Ga", "P", "Ga", "P", "Ga", "P", "Al", "Sb", "Ga", "P", "Ga", "Sb", "Al", "Sb", "Al", "Sb", "Ga", "Sb", "Al", "P", "Ga", "P", "Ga", "Sb", "Ga", "P", "Ga", "P", "Al", "P", "Al", "P", "Ga", "P", "Ga", "P", "Ga", "P", "Mg", "S", "Mg", "S", "Mg", "S", "Mg", "S", "Mg", "S", "Mg", "S", "Mg", "S", "Mg", "Se", "Mg", "S", "Mg", "S", "Mg", "S", "Mg", "Se", "Mg", "Se", "Mg", "Se", "Mg", "Se", "Mg", "Se", "Mg", "S", "Mg", "S", "Mg", "S", "Mg", "S", "Mg", "S", "Mg", "S", "Mg", "S", "Mg", "Se", "Mg", "S", "Mg", "S", "Mg", "S", "Mg", "Se", "Mg", "Se", "Mg", "Se", "Mg", "Se", "Mg", "Se"], "positions_A": [[7.851, 11.386, 0.869], [7.95, 1.557, 2.986], [1.99, 3.095, 2.896], [2.032, 4.426, 0.966], [0.009, 11.25, 5.034], [7.982, 1.58, 7.044], [2.186, 2.962, 7.236], [2.04, 4.465, 5.099], [8.015, 5.649, 0.942], [7.986, 7.26, 3.029], [2.161, 8.655, 3.203], [2.001, 9.946, 0.954], [7.844, 5.85, 5.228], [7.967, 7.253, 7.099], [2.012, 8.508, 7.01], [2.057, 9.989, 5.148], [4.124, 0.056, 0.899], [4.051, 1.571, 3.025], [6.011, 3.252, 3.17], [5.988, 4.425, 1.111], [4.012, 11.409, 5.203], [4.073, 1.566, 7.086], [5.859, 3.118, 7.112], [5.937, 4.502, 5.177], [4.01, 5.738, 1.18], [4.068, 7.275, 3.056], [5.891, 8.8, 3.044], [5.984, 9.991, 0.978], [4.128, 5.998, 5.066], [4.037, 7.24, 7.085], [5.985, 8.621, 7.097], [5.966, 10.005, 5.123], [7.808, 11.344, 9.092], [7.954, 1.586, 11.144], [2.004, 3.119, 10.976], [2.054, 4.498, 9.05], [0.007, 11.275, 13.182], [7.981, 1.443, 15.283], [2.151, 2.831, 15.256], [2.035, 4.456, 13.209], [8.009, 5.762, 8.951], [7.986, 7.226, 11.148], [2.17, 8.618, 11.314], [2.039, 10.021, 9.127], [7.857, 5.855, 13.364], [7.992, 7.258, 15.232], [2.008, 8.516, 15.062], [2.054, 10.015, 13.238], [4.162, 0.173, 8.969], [4.058, 1.585, 11.147], [6.003, 3.285, 11.188], [5.969, 4.496, 9.093], [4.012, 11.423, 13.326], [4.053, 1.486, 15.246], [5.877, 2.96, 15.086], [5.946, 4.492, 13.247], [4.02, 5.901, 9.089], [4.064, 7.239, 11.11], [5.876, 8.749, 11.111], [5.932, 9.975, 9.063], [4.118, 5.988, 13.118], [4.025, 7.249, 15.101], [6.005, 8.538, 15.024], [5.968, 10.021, 13.155], [0.064, -0.19, 17.433], [0.022, 1.33, 19.332], [2.006, 2.746, 19.251], [2.027, 4.142, 17.187], [0.001, 0.016, 21.377], [0.02, 1.288, 23.448], [1.999, 2.704, 23.4], [1.974, 4.026, 21.34], [0.004, 5.607, 17.146], [0.032, 6.843, 19.275], [1.96, 8.331, 19.171], [2.036, 9.732, 17.164], [0.066, 5.538, 21.345], [0.022, 6.866, 23.408], [1.942, 8.369, 23.408], [1.987, 9.78, 21.281], [3.941, -0.042, 17.234], [3.982, 1.321, 19.267], [6.006, 2.671, 19.096], [5.987, 4.163, 17.087], [4.004, -0.01, 21.326], [3.986, 1.282, 23.412], [6.012, 2.643, 23.434], [6.045, 4.012, 21.283], [4.003, 5.614, 17.022], [3.984, 6.829, 19.248], [6.063, 8.248, 19.267], [5.971, 9.75, 17.217], [3.949, 5.414, 21.336], [3.986, 6.866, 23.411], [6.071, 8.304, 23.377], [6.025, 9.781, 21.305], [0.062, -0.084, 25.462], [0.024, 1.281, 27.483], [2.0, 2.7, 27.497], [1.978, 4.041, 25.451], [-0.01, 0.021, 29.572], [-0.034, 1.366, 31.652], [2.016, 2.793, 31.726], [1.972, 4.003, 29.569], [0.002, 5.483, 25.44], [0.024, 6.86, 27.479], [1.942, 8.366, 27.385], [1.989, 9.773, 25.401], [0.05, 5.495, 29.519], [-0.031, 6.823, 31.605], [1.943, 8.266, 31.52], [1.985, 9.794, 29.485], [3.942, -0.103, 25.437], [3.982, 1.274, 27.467], [6.011, 2.622, 27.414], [6.034, 4.042, 25.433], [4.016, -0.012, 29.561], [4.025, 1.371, 31.607], [5.982, 2.818, 31.839], [6.04, 3.986, 29.557], [4.005, 5.381, 25.466], [3.98, 6.857, 27.533], [6.07, 8.294, 27.53], [6.021, 9.764, 25.457], [3.955, 5.386, 29.602], [4.048, 6.864, 31.692], [6.083, 8.403, 31.743], [6.028, 9.778, 29.596]]}, "run_times": ["r²SCAN+rVV10 relaxation of a strained layer in VASP, 2 runs (32 atoms): 2,250 to 4,141 s each on 16 vCPUs (AMD EPYC).", "r²SCAN and HSE06 levels of a strained layer in VASP, 2 runs (32 atoms): 862 to 1,415 s each on 16 vCPUs (AMD EPYC, Intel Xeon).", "r²SCAN levels of a strained layer, without and with spin–orbit coupling, in VASP, 2 runs (32 atoms): 412 to 1,014 s each on 16 vCPUs (AMD EPYC, Intel Xeon).", "r²SCAN relaxation of the superlattice in VASP (128 atoms): 2,054 s on 60 vCPUs (AMD EPYC)."]}